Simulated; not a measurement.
{"formula": "La2O2Se", "space_group": "P6_3/mmc", "property": "phonon spectrum", "method": {"name": "harmonic phonons by finite displacements in r²SCAN", "program": "Our DFT code for the forces and phonopy 4.13 for the interpolation, with our own scripts for the force constants and sums", "known_error": "In our tests of r²SCAN on insulators without moments, the highest optical frequency at Γ, without any longitudinal shift, was typically 1.3% from the measured one (91 crystals) and the entropy at 298 K 1.2% (62), with nine in ten within about 6 and 4%, but one soft polar mode was 30% too low."}, "notes": ["The force constants are from frozen waves at 8 distinct wavevectors, on a superlattice that is at least 16 Å across.", "The LO–TO splitting is from Born charges and ε∞ found by perturbation theory in our DFT code with r²SCAN.", "The sums over the modes are given whether or not the crystal survives to each temperature, and leave out anharmonicity and thermal expansion.", "An instability between the calculated wavevectors could be missed, as could a weak one to a uniform strain.", "The Debye temperature is that of a Debye spectrum with the same mean frequency, and can lie far from the usual one, which rests on the sound waves.", "The dispersion's lines are in the reciprocal axes of the conventional cell, and run from Γ up to the wave that doubles the primitive cell. A point with * is interpolated, which is least sure for the lowest branches, and can make a real mode imaginary. At ζ = 0 the longitudinal modes have their shift for that direction.", "The remaining notes are on the crystal's structure and ground state.", "The gap in r²SCAN is typically 20 to 30% too narrow, by our tests."], "structure": {"cell": {"a": 4.08, "c": 14.51}, "sites": [["La", "4f", "1/3", "2/3", 0.1049], ["O", "4f", "1/3", "2/3", 0.5616], ["Se", "2b", 0, 0, 0.25]], "relaxed_in": "r²SCAN", "starting_structure": "a calculated one from the Alexandria database"}, "values": {"has_imaginary_modes": false, "highest_frequency_cm-1": 519, "optical_frequencies_at_gamma_cm-1": [55, 55, 75, 75, 99, 99, 106, 122, 122, 127, 127, 129, 153, 197, 225, 280, 280, 281, 281, 332, 332, 334, 334, 379, 379, 386, 519], "frequencies_at_zone_boundary_cm-1": {"A": [33, 33, 33, 33, 60, 60, 89, 89, 89, 89, 125, 125, 125, 125, 166, 166, 219, 219, 280, 280, 280, 280, 333, 333, 333, 333, 379, 379, 518, 518], "M": [82, 89, 99, 104, 111, 119, 120, 123, 125, 134, 138, 138, 144, 148, 176, 179, 186, 206, 239, 240, 294, 297, 298, 299, 338, 339, 422, 429, 457, 459], "L": [85, 85, 106, 106, 111, 111, 122, 122, 131, 131, 137, 137, 145, 145, 176, 176, 198, 198, 239, 239, 295, 295, 298, 298, 339, 339, 425, 425, 458, 458]}, "dispersion_cm-1": {"(ζ, 0, 0)": {"ζ = 0": [0, 0, 0, 55, 55, 75, 75, 99, 99, 106, 122, 127, 127, 129, 137, 153, 197, 225, 280, 281, 281, 332, 332, 334, 334, 379, 379, 386, 439, 519], "ζ = 1/4": [56, 65, 72, 86, 90, 91, 108, 109, 124, 130, 132, 134, 140, 144, 149, 159, 175, 187, 260, 260, 296, 298, 321, 336, 337, 344, 409, 429, 445, 470], "ζ = 1/2": [82, 89, 99, 104, 111, 119, 120, 123, 125, 134, 138, 138, 144, 148, 176, 179, 186, 206, 239, 240, 294, 297, 298, 299, 338, 339, 422, 429, 457, 459]}, "(ζ, ζ, 0)": {"ζ = 0": [0, 0, 0, 55, 55, 75, 75, 99, 99, 106, 122, 127, 127, 129, 137, 153, 197, 225, 280, 281, 281, 332, 332, 334, 334, 379, 379, 386, 439, 519], "ζ = 1/3*": [109, 109, 110, 110, 121, 132, 132, 136, 139, 139, 140, 143, 145, 157, 174, 174, 178, 178, 219, 227, 287, 287, 290, 290, 359, 362, 438, 438, 442, 442], "ζ = 1/2": [82, 89, 99, 104, 111, 119, 120, 123, 125, 134, 138, 138, 144, 148, 176, 179, 186, 206, 239, 240, 294, 297, 298, 299, 338, 339, 422, 429, 457, 459]}, "(0, 0, ζ)": {"ζ = 0": [0, 0, 0, 55, 55, 75, 75, 99, 99, 106, 122, 122, 127, 127, 129, 197, 201, 225, 280, 280, 281, 281, 332, 332, 334, 334, 379, 379, 518, 519], "ζ = 1/4*": [17, 17, 31, 47, 47, 80, 80, 88, 96, 96, 123, 123, 126, 126, 145, 184, 211, 223, 280, 280, 281, 281, 332, 332, 333, 333, 379, 379, 518, 519], "ζ = 1/2": [33, 33, 33, 33, 60, 60, 89, 89, 89, 89, 125, 125, 125, 125, 166, 166, 219, 219, 280, 280, 280, 280, 333, 333, 333, 333, 379, 379, 518, 518]}}, "density_of_states": {"bin_width_cm-1": 40, "percent_of_modes": [1, 5, 18, 25, 11, 3, 4, 11, 9, 1, 6, 6, 0]}, "mean_frequency_cm-1": 215, "mean_frequency_by_element_cm-1": {"La": 135, "O": 337, "Se": 132}, "debye_temperature_of_the_mean_frequency_K": 412, "widest_gap_cm-1": 0, "zero_point_energy_meV_per_atom": 40.0, "vibrational_free_energy_meV_per_atom": {"50 K": 40, "100 K": 37, "200 K": 21, "298 K": -5, "600 K": -125, "1000 K": -343}, "vibrational_entropy_J_per_K_mol_atoms": {"50 K": 2.6, "100 K": 9.2, "200 K": 20.9, "298 K": 29.4, "600 K": 45.8, "1000 K": 58.3}, "isochoric_heat_capacity_J_per_K_mol_atoms": {"50 K": 5.9, "100 K": 13.3, "200 K": 20.0, "298 K": 22.4, "600 K": 24.2, "1000 K": 24.7}, "isochoric_specific_heat_at_298_K_J_per_g_K": 0.288, "mean_on_site_force_constant_N_per_m": {"La": 176, "O": 114, "Se": 87}, "rms_displacement_along_one_axis_at_298_K_Å": {"La": 0.071, "O": 0.087, "Se": 0.083}, "rms_displacement_along_one_axis_at_0_K_Å": {"La": 0.033, "O": 0.059, "Se": 0.042}, "rms_displacement_by_axis_at_298_K_Å": {"La": {"c": 0.069, "perpendicular to c": 0.072}, "O": {"c": 0.083, "perpendicular to c": 0.089}, "Se": {"c": 0.078, "perpendicular to c": 0.086}}}, "ground_state": {"method": "r²SCAN", "program": "our DFT code", "energy_above_hull_meV_per_atom": 18, "magnetic_order": "none"}, "repeats": [{"of": "harmonic phonons", "report": ["Harmonic phonons in VASP with r²SCAN: not settled, since its runs at q = (1/4, 0, 0) didn't finish. Here q is in the reciprocal axes of the conventional cell.", "At each wavevector that has a result, the lowest mode in VASP, with our DFT code's in brackets, is 33 (33) cm⁻¹ at A, 55 (55) cm⁻¹ at Γ, 62 (63) cm⁻¹ at q = (1/4, 0, 1/2), 82 (82) cm⁻¹ at M, 85 (85) cm⁻¹ at L, 96 (96) cm⁻¹ at q = (1/4, 1/4, 0) and 97 (97) cm⁻¹ at q = (1/4, 1/4, 1/2). With the corrections from those waves alone, the following confirms nothing. The sums over the zone give a mean frequency of 214 cm⁻¹, a zero-point energy of 39.9 meV per atom, and at 298 K an entropy of 29.4 and a heat capacity of 22.4 J/(K·mol of atoms)."], "run_times": {"this_calculation": ["Our DFT code, r²SCAN single point, 6 runs (10 atoms, 96 k-points): 33 to 35 s each on 4 vCPUs (Intel Xeon), summing to 3.4 min.", "Our DFT code, r²SCAN single point, 31 runs: from 10 s (20 atoms, 48 k-points) to 79 s (40 atoms, 24 k-points) on 16 vCPUs, summing to 20 min.", "phonopy, phonon spectrum and thermal properties from given force constants (10 atoms): 3 s on 4 vCPUs (AMD EPYC)."]}}], "notes_on_the_results": {"notes": ["The optical frequencies at Γ are without the shift of the longitudinal modes, which takes none above the highest.", "The zone's boundary is listed only where a wave doubles the cell. The softest mode there has 75% of its kinetic energy on La and 17% on Se, and moves the atoms mostly perpendicular to c.", "The spectrum has no gap wider than 6 cm⁻¹.", "The remaining notes are on the crystal's structure and ground state.", "The crystal lies 18 meV per atom above another structure of this formula, a measured one (COD 2310832) in space group P-3m1."]}, "run_times": {"this_property": ["Our DFT code, r²SCAN single point, 7 runs (10 atoms, 96 k-points): 13 to 32 s each on 4 vCPUs, summing to 3.1 min.", "Our DFT code, r²SCAN single point, 31 runs: from 16 s (20 atoms, 48 k-points) to 78 s (40 atoms, 24 k-points) on 16 vCPUs, summing to 19 min.", "Our DFT code, r²SCAN DFPT permittivity and Born charges with their ground state (10 atoms, 98 k-points, further k-points of its own for the field's response): 10 s on 16 vCPUs (Intel Xeon).", "phonopy, phonon spectrum and thermal properties from given force constants (10 atoms): 3 s on 4 vCPUs (AMD EPYC).", "phonopy, phonon density of states from given force constants (10 atoms): 3 s on 4 vCPUs (AMD EPYC).", "phonopy, phonon dispersion from given force constants (10 atoms): 2 s on 4 vCPUs (AMD EPYC).", "Together these used 5.4 vCPU-hours."]}}